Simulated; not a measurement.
{"formula": "Li2ClF", "space_group": "P4/nmm", "property": "spin–orbit splittings at the band edges", "method": {"name": "r²SCAN with spin–orbit coupling", "program": "dft", "known_error": "In our tests on 11 semiconductors with no atom heavier than tellurium, r²SCAN's split-off energies were typically 5% under the measured ones (in Carrier and Wei, arXiv:cond-mat/0403409), while its gaps are usually too narrow, and its spin splittings have had only one test against measurement (Sakano et al., arXiv:1205.3005)."}, "notes": ["The bands, and so the gap, were made self-consistent with spin–orbit coupling, with no atom moved.", "The crystal has an inversion, which with time reversal keeps every level twofold, so no band's spins are split.", "Coordinates of k are in the reciprocal axes of the conventional cell.", "The remaining notes are on the crystal's structure and ground state.", "The gap of a halide in r²SCAN is typically 25 to 35% too narrow, by our tests."], "structure": {"origin_choice": 2, "cell": {"a": 3.641, "c": 7.669}, "sites": [["Li", "2a", 0.75, 0.25, 0], ["Li", "2c", 0.25, 0.25, 0.3367], ["Cl", "2c", 0.25, 0.25, 0.6663], ["F", "2c", 0.25, 0.25, 0.0791]], "relaxed_in": "r²SCAN", "starting_structure": "a calculated one from the Alexandria database"}, "values": {"r²SCAN_gap_without_the_coupling_eV": 7.39, "r²SCAN_gap_with_the_coupling_eV": 7.38, "valence_top_at": "near k = (0.28, 0, 0.5)", "conduction_bottom_at": "Γ", "valence_spin_splitting_meV": 0, "valence_spin_splitting_coefficient_α_eV_Å": 0, "conduction_spin_splitting_meV": 0, "conduction_spin_splitting_coefficient_α_eV_Å": 0}, "ground_state": {"method": "r²SCAN", "program": "dft", "energy_above_hull_meV_per_atom": 28, "magnetic_order": "none"}, "notes_on_the_results": {"notes": ["Without the coupling, neither edge is a threefold level that lies clear of the other bands, so no split-off energy is given."]}, "run_times": {"this_property": ["r²SCAN+SOC single point with band energies (8 atoms, 100 k-points, with a search for the band edges over many further k-points): 5 s on 16 vCPUs (Intel Xeon)."]}}